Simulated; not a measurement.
{"formula": "K3VS4", "space_group": "Pnma", "property": "lattice thermal conductivity", "of": {"temperature_K": 600}, "method": {"name": "the phonons' Boltzmann equation with three-phonon, four-phonon and isotope scattering, and wave-like tunnelling between branches, on forces from r²SCAN+rVV10", "program": "The DFT code, phono3py 4.13 and FourPhonon 1.3, with our own scripts for the force constants", "known_error": "In our tests near 300 K, some in PBEsol, crystals that were too anharmonic for this method or had imaginary modes came out at 0.3 to 4 times the measured value."}, "notes": ["An element's sites are numbered in the order in which the structure lists them.", "Wavevectors q are in the reciprocal axes of the conventional cell.", "The remaining notes are on the crystal's structure and ground state.", "The gap in r²SCAN+rVV10 is typically 20 to 30% too narrow, by our tests."], "caution": "Some of these results are doubtful; see the notes after them.", "structure": {"cell": {"a": 9.075, "b": 10.456, "c": 9.077}, "sites": [["K", "4c", 0.1398, 0.25, 0.0886], ["K", "8d", 0.0507, 0.5437, 0.2924], ["V", "4c", 0.2163, 0.25, 0.5165], ["S", "4c", -0.0024, 0.25, 0.4232], ["S", "4c", 0.199, 0.25, 0.752], ["S", "8d", 0.1692, 0.5805, 0.9494]], "relaxed_in": "r²SCAN+rVV10", "starting_structure": "a measured one from the Crystallography Open Database"}, "values": {"conductivity_W_per_m_K": null}, "ground_state": {"method": "r²SCAN+rVV10", "program": "dft", "energy_above_hull_meV_per_atom": 0, "magnetic_order": "none"}, "notes_on_the_results": {"notes": ["The conductivity isn't settled, since at 600 K the calculated widths of its phonons are on average 14.3% of their frequencies, and we trust this perturbation theory only up to 8%. Without four-phonon scattering, whose calculated rates are unsure once they are so high, the mean width would be 7.9%. The fitted force constants give no imaginary phonon.", "The solution itself came to 0.37 W/(m K), as a mean over directions. That and the figures below may be far off, and count as no values. In our tests, crystals that were too anharmonic mostly came out at 0.4 to 0.9 times their measured conductivities, but CuI at 4 times. The force constants were fitted to the forces in 46 randomly displaced supercells, with Born charges found by perturbation theory with r²SCAN.", "By direction, the solution came to 0.37 W/(m K) along a, 0.40 along b and 0.33 along c.", "The heat capacity is 1.50 MJ/(m³ K). In displacements as large as classical thermal motion's, the cubic forces are 28% of the harmonic ones. The strongest bonds set that figure, which says little of a loosely held atom. Over all the modes, most of which carry little heat, the phonons' widths are on average 14.3% of their frequencies, and would be 7.9% without four-phonon scattering. Four-phonon collisions make 32% of the scattering of those that carry the heat.", "Half of the heat is carried by phonons below 34 cm⁻¹, and nine tenths below 117, in a spectrum that reaches 516 and whose widest gap runs from 222 to 423. Half is carried by free paths of over 1.3 nm, in modes that hold 0.82% of the heat capacity. Half is carried by phonons that are faster than 1.8 km/s, and half by those that live longer than 0.78 ps. These medians follow whichever modes still carry the heat, so more scattering can raise them.", "By frequency, in steps of 20 cm⁻¹ from zero, the shares of the heat are 20, 34, 16, 10, 6, 4, 3 and 2%, with 4% above 160. By branch, counted from the lowest at each wavevector, the first 6 carry 11, 26, 19, 4, 4 and 2%, and the other 90 together 34%.", "These are the 8 modes with the largest shares of the heat on this mesh of 125 wavevectors, each with its number of equivalent wavevectors, its frequency, speed and lifetime, and their joint share: branch 2 at q = (1/5, 0, 0), ×2, 16 cm⁻¹, 2.2 km/s, 9.8 ps, 7.0%; branch 2 at q = (0, 0, 1/5), ×2, 17 cm⁻¹, 2.1 km/s, 10 ps, 6.8%; branch 3 at q = (1/5, 0, 0), ×2, 31 cm⁻¹, 4.0 km/s, 2.2 ps, 5.4%; branch 3 at q = (0, 0, 1/5), ×2, 29 cm⁻¹, 3.8 km/s, 2.4 ps, 4.9%; branch 3 at q = (0, 1/5, 0), ×2, 24 cm⁻¹, 3.5 km/s, 2.5 ps, 3.8%; branch 2 at q = (1/5, 0, 1/5), ×4, 25 cm⁻¹, 2.3 km/s, 1.6 ps, 2.1%; branch 2 at q = (0, 1/5, 0), ×2, 14 cm⁻¹, 2.2 km/s, 3.2 ps, 1.8%; branch 1 at q = (0, 1/5, 1/5), ×4, 20 cm⁻¹, 1.9 km/s, 1.9 ps, 1.7%. The modes nearest Γ also stand for the longer waves that the mesh misses, so their shares, and those of the lowest frequencies, depend on the mesh. The four-phonon rates are sampled at random, so the lifetime and share of a mode that is scattered mostly that way can be far off.", "It would be 22% higher without four-phonon scattering, the same with one isotope of each element, and the same by relaxation times. Tunnelling between modes gives 72% of it, or 0.26 W/(m K), which is left out of the shares of the heat above. Our own correction for the longest sound waves, which phono3py's mesh samples poorly, gives 5% of the conductivity. In grains of 100 nm, whose walls scatter every phonon, it is 0.36 W/(m K), or 97% as much. That includes 0.26 W/(m K) of tunnelling, which was calculated again with the walls' scattering added to the modes' widths. Of the heat in those grains, tunnelling aside, half is carried below 36 cm⁻¹ and nine tenths below 119, and the lowest three branches carry 54%. With tunnelling, the conductivity within such a grain is 0.36 W/(m K) along a, 0.39 along b and 0.33 along c. Tunnelling isn't calculated again for the mean values without four-phonon scattering and with one isotope of each element, but is held at 0.26 W/(m K).", "By the fitted force constants, the lowest optical mode at Γ is 39 cm⁻¹, moving the atoms mostly along b, with 64% of its kinetic energy on K (53% on K1 and 10% on K2) and 30% on S (28% on S3); and the lowest mode of the waves that double the cell, at q = (1/2, 0, 1/2), is 28 cm⁻¹, moving the atoms mostly along b, with 51% of its kinetic energy on K (34% on K1 and 16% on K2) and 40% on S (33% on S3). Under 40 cm⁻¹ the fit can be off by tens of cm⁻¹, and can hide a weak instability. A mode can be low because its atoms are heavy, so these shares needn't show which atom is held most loosely.", "At 600 K its phonons are strongly damped. Heat then also shifts their frequencies, which is left out, and can change the value by a third or more.", "A separate calculation of its harmonic spectrum, by frozen waves, found no imaginary mode at its own wavevectors."]}, "run_times": {"this_property": ["Drawing of randomly displaced supercells: 2 s on 4 vCPUs (AMD EPYC).", "r²SCAN+rVV10 single point, 50 runs: from 14 s (96 atoms, 4 k-points) to 2.9 min (160 atoms, 2×2×2 k-mesh) on 16 vCPUs, summing to 31 min.", "r²SCAN DFPT permittivity and Born charges with their ground state (32 atoms, 3×3×3 k-mesh, further k-points of its own for the field's response): 33 s on 16 vCPUs (Intel Xeon).", "phono3py and FourPhonon, phonon Boltzmann transport with three-phonon scattering and randomly sampled four-phonon processes, after a fit of force constants to given forces (32 atoms, 125 three-phonon q-points): 3.5 min on 16 vCPUs (AMD EPYC).", "Together these used 9.4 vCPU-hours."]}}